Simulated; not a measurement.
{"formula": "C12H9BrO", "space_group": "Cc", "property": "orbital make-up of the electronic states", "method": {"name": "r²SCAN+rVV10, with Löwdin's projections of the states", "program": "our DFT code", "known_error": "In our tests on 61 crystals, our DFT code and VASP agreed within 0.05 eV on a centre and 1 point on a share nine times in ten, but another choice of orbitals often changes a share by 10 to 60% of itself, and typically moves a centre by 0.1 eV, or by 0.3 for an early metal's d and 0.7 for a metal's p."}, "notes": ["Our DFT code projects the states on free atoms' orbitals, made orthogonal by Löwdin's method, and our own script averages over energy, so counts and shares are approximate.", "A shell's centre is the mean energy of the middle 80% of its filled states, over all its element's atoms, and its marks are the means around their 10% and 90% points. Its count includes its share of the bonds, so a formally empty shell has one too.", "What a shell has below the lowest energy that is counted, as in the 2s bands of N, O and F, is left out, so its count can be short.", "Energies are from the valence-band top, and states are counted down to −12 eV. A shell may have gaps between its marks, so its centre is a mean and needn't be a level. Weight in a distant band can pull a mark far out, and the centre too.", "The shares of the highest filled and the lowest empty state are means over any states that are degenerate with them. Those within 0.3 eV can differ, since a flatter band nearby can outweigh that state.", "The rest of the states lies in shells that aren't named, such as most elements' outer s, or in no orbital, as between the atoms.", "These states are calculated without spin–orbit coupling, which would split Br 4p.", "The remaining notes are on the crystal's structure and ground state.", "In a crystal of molecules, the gap in r²SCAN+rVV10 was typically 35 to 45% narrower than by G₀W₀ in our tests."], "values": {"filled_shells": {"C 2p": {"electrons_per_atom": 2.8, "centre_eV": -4.79, "lower_mark_eV": -9.5, "upper_mark_eV": -1.0}, "H 1s": {"electrons_per_atom": 0.7, "centre_eV": -5.86, "lower_mark_eV": -9.9, "upper_mark_eV": -3.2}, "O 2p": {"electrons_per_atom": 4.3, "centre_eV": -5.14, "lower_mark_eV": -9.9, "upper_mark_eV": -1.1}, "Br 4p": {"electrons_per_atom": 5.0, "centre_eV": -2.44, "lower_mark_eV": -5.4, "upper_mark_eV": -1.0}}, "shares_within_0.3_eV_of_the_valence_band_top_percent": {"C 2p": 68, "O 2p": 19, "Br 4p": 11, "the rest": 1}, "shares_within_0.3_eV_of_the_conduction_band_bottom_percent": {"C 2p": 89, "H 1s": 1, "Br 4p": 1, "the rest": 9}, "shares_of_the_highest_filled_state_percent": {"C 2p": 67, "O 2p": 19, "Br 4p": 12, "the rest": 1}, "shares_of_the_lowest_empty_state_percent": {"C 2p": 86, "Br 4p": 2, "H 1s": 1, "the rest": 10}}, "structure": {"cell": {"a": 23.532, "b": 7.329, "c": 5.692, "beta": 98.56}, "sites": [["C", "4a", 0, 0.1581, 0], ["C", "4a", 0.0164, 0.2429, 0.2182], ["C", "4a", 0.119, 0.2394, 0.2291], ["C", "4a", 0.12, 0.3249, 0.0113], ["C", "4a", 0.1692, 0.1683, 0.3569], ["C", "4a", 0.172, 0.3406, 0.9237], ["C", "4a", 0.2211, 0.1853, 0.2704], ["C", "4a", 0.2218, 0.2718, 0.0538], ["C", "4a", 0.402, 0.25, 0.5136], ["C", "4a", 0.4193, 0.1648, 0.7308], ["C", "4a", 0.4425, 0.3372, 0.3982], ["C", "4a", 0.4766, 0.1679, 0.8344], ["H", "4a", 0.0315, 0.0874, 0.913], ["H", "4a", 0.0814, 0.3822, 0.9115], ["H", "4a", 0.1673, 0.1017, 0.5254], ["H", "4a", 0.1734, 0.4081, 0.7558], ["H", "4a", 0.26, 0.1304, 0.371], ["H", "4a", 0.3572, 0.249, 0.4335], ["H", "4a", 0.3884, 0.0943, 0.8211], ["H", "4a", 0.4294, 0.4043, 0.229], ["H", "4a", 0.4903, 0.1042, 1.0053], ["O", "4a", 0.0715, 0.2302, 0.3418], ["Br", "4a", 0.2922, 0.2967, 0.9303]], "relaxed_in": "r²SCAN+rVV10", "starting_structure": "a measured one from the Crystallography Open Database"}, "ground_state": {"method": "r²SCAN+rVV10", "program": "our DFT code", "energy_above_hull_meV_per_atom": 220, "magnetic_order": "none"}, "notes_on_the_results": {"notes": ["The remaining notes are on the crystal's structure and ground state.", "Its volume ends 5% smaller than in the measured structure from which it began. The calculation leaves out thermal and zero-point expansion."]}, "run_times": {"this_property": ["Our DFT code, r²SCAN+rVV10 single point with density of states (46 atoms, 80 k-points, 640-point k-mesh for the density of states): 3.5 min on 16 vCPUs (Intel Xeon)."]}}